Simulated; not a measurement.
{"formula": "Tl2U3TaO12", "space_group": "P-1", "property": "relaxed structure and formation energy", "method": {"name": "r²SCAN+U (U = 1 eV on uranium)", "program": "dft", "known_error": "On oxides and halides of Ce and uranium in our tests, it missed measured formation enthalpies by 0.04 eV per atom on average."}, "notes": ["A learned potential took the relaxation's first steps, and DFT finished it. No distortion of lower symmetry was looked for, except any that an order of spins or orbitals brings, so the crystal may be unstable against one.", "The values with spin–orbit coupling rest on a further run, with no atom moved and the spins started along c. All the others leave it out.", "The hull is built from a list of measured and predicted phases of these elements, in the same method. Most of those were relaxed by a learned potential and then loosely by DFT, which in a few left the potential's cell as it was.", "The energies of the metals with a U, and of O₂, F₂ and Cl₂, each have a shift that is fitted to measured formation enthalpies.", "A label such as U1 counts that element's sites, in the structure's order.", "Our list of phases has no other structure of this formula, so none was compared.", "The moments on uranium are the spins alone, without the orbital moment, which opposes the spin and is usually as large or larger. The real moments on uranium, and their order, may be quite different, or they may vanish.", "Uranium has no stable isotope, so this crystal is radioactive.", "The formation energy isn't corrected for spin–orbit coupling.", "In our tests on UO₂, CeO₂ and CeF₃, the gap in r²SCAN+U was about 1 to 3 eV too narrow (against the measured gaps in Chen and Kaltsoyannis, J. Phys. Chem. C 126, 11426, 2022; Lukens et al., Chemical Science, 2023; and Itoh et al., Journal of Luminescence, 2009).", "With spin–orbit coupling a gap in r²SCAN+U is usually too narrow, so it needn't be nearer the real one than the gap without.", "r²SCAN+U can choose the wrong magnetic order, or give one to a crystal that really has none."], "caution": "Some of these results are doubtful; see the notes after them.", "values": {"formation_energy_eV_per_atom": -2.855, "energy_above_hull_meV_per_atom": 52, "band_gap_eV": 1.46, "gap_is_direct": false, "least_direct_gap_eV": 1.47, "density_g_per_cm3": 7.36, "volume_Å3_per_atom": 18.75, "magnetic_order": "ferromagnetic", "kind_of_order_is_decided_in_this_method": false, "net_moment_μB_per_formula_unit": 1.0, "band_gap_with_spin_orbit_eV": 1.11, "dimensions_of_bonding": 3, "is_polar": false, "nearest_neighbours_Å": {"Ta–O": 1.98, "U–O": 2.02, "Tl–O": 2.77}, "neighbours": {"Tl": "6 O at 2.77 to 3.09 Å", "U1": "6 O (2 at 2.10, 2 at 2.14 and 2 at 2.22 Å) [UO₆ octahedron]", "U2 and U3": "6 O at 2.02 to 2.17 Å [UO₆ octahedron, angles 85 to 95°]", "Ta": "6 O (4 at 1.98 and 2 at 1.99 Å) [TaO₆ octahedron]", "O1, O2 and O4": "2 U at 2.02 to 2.22 Å (137 to 141° apart) and 1 Tl at 2.97 to 3.09 Å", "O3, O5 and O6": "1 Ta at 1.98 to 1.99 Å, 1 U at 2.06 to 2.10 Å and 1 Tl at 2.77 to 3.08 Å"}, "shortest_distances_of_other_pairs_Å": {"Tl–Ta": 3.66, "Tl–U": 3.78, "U–Ta": 3.85, "U–U": 3.95}, "lowest_mixture_of_other_formulas": [{"formula": "Tl2U2O7", "space_group": "Imma", "share_of_atoms": 0.611, "formation_energy_eV_per_atom": -2.617, "structure_is_by_analogy": true}, {"formula": "UTaO5", "space_group": "C2/c", "share_of_atoms": 0.389, "formation_energy_eV_per_atom": -3.363, "structure_is_from": "Alexandria"}], "energy_above_that_mixture_meV_per_atom": 52}, "structure": {"cell": {"a": 7.698, "b": 7.701, "c": 7.716, "alpha": 62.29, "beta": 61.79, "gamma": 61.74}, "sites": [["Tl", "2i", 0.0306, 0.3169, 0.3019], ["U", "1a", 0, 0, 0], ["U", "1e", 0.5, 0.5, 0], ["U", "1f", 0.5, 0, 0.5], ["Ta", "1d", 0.5, 0, 0], ["O", "2i", 0.1825, 0.6786, 0.0589], ["O", "2i", 0.1945, 0.0614, 0.668], ["O", "2i", 0.1997, 0.0597, 0.0641], ["O", "2i", 0.4287, 0.3201, 0.3055], ["O", "2i", 0.4352, 0.2971, 0.9503], ["O", "2i", 0.4398, 0.9499, 0.2964]], "relaxed_in": "r²SCAN+U (U = 1 eV on uranium)", "before_relaxation": {"source": "a calculated one from the Alexandria database", "space_group": "R-3m", "cell": {"a": 7.934, "c": 18.676}, "sites": [["Tl", "6c", 0, 0, 0.3335], ["U", "9d", 0.5, 0, 0.5], ["Ta", "3a", 0, 0, 0], ["O", "18h", 0.12, 0.88, 0.9394], ["O", "18h", 0.1232, 0.8768, 0.1948]]}}, "notes_on_the_results": {"notes": ["Another state ties with parallel spins, which are shown by convention.", "The crystal's relaxation moved far from the starting structure.", "The crystal's relaxation began in space group R-3m with 18 atoms in the primitive cell, and didn't keep that symmetry.", "Through its 6 O, Tl shares faces with 2 U and 1 Ta, and corners with 3 U. Through its 6 O, U1 shares corners with 6 Tl, 4 U (U–O–U 137 to 138°) and 2 Ta. Through their 6 O, U2 and U3 each share faces with 2 Tl, and corners with 4 U (U–O–U 137 to 141°) and 2 Ta. Through its 6 O, Ta shares faces with 2 Tl, and corners with 6 U.", "The formation energy is relative to hcp Tl, uranium's fitted energy, bcc Ta and O₂'s fitted energy.", "The magnetic order is undecided, since the lowest states are too close to rank with confidence. The spins lie 7.7 Å or more apart and hardly couple, so they would be paramagnetic at all but the lowest temperatures.", "Occupations of the f shells' natural orbitals, out of 1 for each spin, with U = 1 eV on uranium: U3, 0.33, 0.29, 0.22, 0.15, 0.13, 0.12, 0.00 in both spins; U1, majority 0.99, 0.25, 0.23, 0.18, 0.09, 0.07 × 2 and minority 0.19, 0.17, 0.14, 0.09, 0.07 × 2, 0.00; U2, 0.30, 0.27 × 2, 0.14 × 2, 0.13, 0.00 in both spins. These 5f orbitals are found without spin–orbit coupling, which would mix them, so the real states are combinations of them.", "The electrons with a U may settle in several states, and this is the lowest that a search found in this cell. The orbitals with a U have less symmetry than the starting structure, and the atoms were free to follow. An order of f orbitals can distort a crystal far more here than it really does.", "The band gap runs from the top of the valence bands at the zone-boundary point k = (0.5, 0, 0) in the majority spin to the bottom of the conduction bands at the zone-boundary point k = (0.5, 0.5, 0.5) in the other. The least direct gap within one spin lies at the zone-boundary point k = (0.5, 0, 0). Here k is in the reciprocal axes of the conventional cell."]}, "run_times": {"relaxation_and_ground_state": ["The learned potential PET-OMat, first guess at the structure, which DFT may not use (18 atoms): 8 s on 4 vCPUs (AMD EPYC).", "r²SCAN+U single point, 4 runs (18 atoms, 3×3×3 k-mesh): from 66 s to 93 s (both of those: spin-polarised) on 4 vCPUs (Intel Xeon), summing to 5.5 min.", "r²SCAN+U single point, 17 runs (spin-polarised): from 21 s (18 atoms, 3×3×3 k-mesh, light settings) to 83 s (36 atoms, 18 k-points, light settings) on 16 vCPUs, summing to 14 min.", "r²SCAN+U search for the lowest filling of the orbitals, 3 runs (18 atoms, spin-polarised, light settings): from 55 s (12 k-points) to 11 min (2×2×2 k-mesh) on 4 vCPUs (Intel Xeon), summing to 22 min.", "r²SCAN+U relaxation, 6 runs (spin-polarised): from 1.9 min (18 atoms, 60 k-points, 2 steps) to 8.3 min (18 atoms, 60 k-points, 11 steps) on 16 vCPUs (Intel Xeon), summing to 28 min.", "r²SCAN+U relaxation, unconverged (18 atoms, 60 k-points, spin-polarised, 30 steps): 16 min on 16 vCPUs (Intel Xeon).", "r²SCAN+U single point with band energies, 3 runs (18 atoms, spin-polarised): from 36 s (3×3×3 k-mesh, bands at 17 k-points) to 3.5 min (144 k-points, bands at 157 k-points) on 16 vCPUs, summing to 5.2 min.", "r²SCAN+U+SOC single point with band energies, 2 runs (18 atoms, 3×3×3 k-mesh): 4.0 min (bands at 17 k-points) and 29 min (with a search for the band edges over many further k-points) on 16 vCPUs (Intel Xeon).", "Together these used 27 vCPU-hours."]}}